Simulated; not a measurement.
{"formula": "LiAsO3", "space_group": "C2/c", "property": "lattice thermal conductivity", "of": {"temperature_K": 600}, "method": {"name": "the phonons' Boltzmann equation with three-phonon, four-phonon and isotope scattering, and wave-like tunnelling between branches, on forces from r²SCAN", "program": "The DFT code, phono3py 4.13 and FourPhonon 1.3, with our own scripts for the force constants", "known_error": "In our tests near 300 K, some in PBEsol, crystals that were too anharmonic for this method or had imaginary modes came out at 0.3 to 4 times the measured value."}, "notes": ["An element's sites are numbered in the order in which the structure lists them.", "Wavevectors q are in the reciprocal axes of the conventional cell.", "The remaining notes are on the crystal's structure and ground state.", "A real form can lie above another if it is made at high pressure or temperature. DFT can also misrank two forms, as r²SCAN puts rutile above anatase, and hcp Co above bcc.", "The gap in r²SCAN is typically 20 to 30% too narrow, by our tests."], "caution": "Some of these results are doubtful; see the notes after them.", "structure": {"cell": {"a": 10.147, "b": 9.326, "c": 5.224, "beta": 110.26}, "sites": [["Li", "4e", 0, 0.105, 0.25], ["Li", "4e", 0, 0.7872, 0.25], ["As", "8f", 0.2081, 0.4043, 0.2366], ["O", "8f", 0.1282, 0.2519, 0.126], ["O", "8f", 0.1195, 0.084, 0.6412], ["O", "8f", 0.1385, 0.4653, 0.4814]], "relaxed_in": "r²SCAN", "starting_structure": "a measured one from the Crystallography Open Database"}, "values": {"conductivity_W_per_m_K": null}, "ground_state": {"method": "r²SCAN", "program": "dft", "energy_above_hull_meV_per_atom": 27, "magnetic_order": "none"}, "notes_on_the_results": {"notes": ["The conductivity isn't settled, since the calculation gives its phonons a mean width of 18.2% of their frequencies, counting none as over 100%, which is too wide for the method, whose limit is 8%. That width may be the method's error, since the crystal has stiff bonds, with phonons up to 1006 cm⁻¹, and where such bonds swing, as in a molecular ion, this method can overstate four-phonon scattering. Without four-phonon scattering, whose calculated rates are unsure once they are so high, the mean width would be 7.8%. The fitted force constants give no imaginary phonon.", "The solution itself came to 1.39 W/(m K), as a mean over directions. That and the figures below may be far off, and count as no values. In our tests, crystals that were too anharmonic mostly came out at 0.4 to 0.9 times their measured conductivities, but CuI at 4 times. The force constants were fitted to the forces in 70 randomly displaced supercells, with Born charges found by perturbation theory with r²SCAN.", "By direction, the solution came to 1.14 W/(m K) along a, 1.13 along b and 1.81 along c, and its principal values are 1.13, 1.14 and 1.91. The lowest lies along b.", "The heat capacity is 3.21 MJ/(m³ K). In displacements as large as classical thermal motion's, the cubic forces are 22% of the harmonic ones. The strongest bonds set that figure, which says little of a loosely held atom. Over all the modes, most of which carry little heat, the phonons' widths are on average 18.2% of their frequencies, and would be 7.8% without four-phonon scattering. Four-phonon collisions make 35% of the scattering of those that carry the heat.", "Half of the heat is carried by phonons below 63 cm⁻¹, and nine tenths below 774, in a spectrum that reaches 1006 and whose widest gap runs from 586 to 724. Half is carried by free paths of over 2.8 nm, in modes that hold 0.87% of the heat capacity. Half is carried by phonons that are faster than 2.9 km/s, and half by those that live longer than 1.1 ps. These medians follow whichever modes still carry the heat, so more scattering can raise them.", "By frequency, in steps of 100 cm⁻¹ from zero, the shares of the heat are 66, 7, 3, 7, 2, 1, 0, 8 and 4%, with 3% above 900. By branch, counted from the lowest at each wavevector, the first 6 carry 16, 27, 19, 3, 2 and 1%, and the other 54 together 33%.", "These are the 8 modes with the largest shares of the heat on this mesh of 350 wavevectors, each with its number of equivalent wavevectors, its frequency, speed and lifetime, and their joint share: branch 3 at q = (0, 0, 1/7), ×2, 59 cm⁻¹, 5.6 km/s, 3.5 ps, 3.8%; branch 2 at q = (0, 1/5, 0), ×2, 26 cm⁻¹, 3.4 km/s, 10 ps, 3.2%; branch 2 at q = (1/5, 1/5, 0), ×4, 30 cm⁻¹, 3.0 km/s, 7.3 ps, 3.1%; branch 2 at q = (0, 0, 1/7), ×2, 34 cm⁻¹, 3.5 km/s, 6.1 ps, 2.6%; branch 3 at q = (0, 1/5, 1/7), ×4, 70 cm⁻¹, 4.9 km/s, 2.0 ps, 2.5%; branch 3 at q = (1/5, 0, 0), ×2, 39 cm⁻¹, 5.4 km/s, 3.2 ps, 2.4%; branch 3 at q = (1/5, 0, −1/7), ×2, 50 cm⁻¹, 5.3 km/s, 1.9 ps, 1.9%; branch 3 at q = (1/5, 1/5, 0), ×4, 50 cm⁻¹, 4.8 km/s, 1.6 ps, 1.8%. The modes nearest Γ also stand for the longer waves that the mesh misses, so their shares, and those of the lowest frequencies, depend on the mesh. The four-phonon rates are sampled at random, so the lifetime and share of a mode that is scattered mostly that way can be far off.", "It would be 29% higher without four-phonon scattering, the same with one isotope of each element, and the same by relaxation times, which treat every collision as resisting the flow. Tunnelling between modes gives 55% of it, or 0.76 W/(m K), which is left out of the shares of the heat above. Our own correction for the longest sound waves, which phono3py's mesh samples poorly, gives 6% of the conductivity. In grains of 100 nm, whose walls scatter every phonon, it is 1.35 W/(m K), or 97% as much. That includes 0.77 W/(m K) of tunnelling, which was calculated again with the walls' scattering added to the modes' widths. Of the heat in those grains, tunnelling aside, half is carried below 68 cm⁻¹ and nine tenths below 776, and the lowest three branches carry 59%. With tunnelling, the conductivity within such a grain is 1.11 W/(m K) along a, 1.09 along b and 1.76 along c. Tunnelling isn't calculated again for the mean values without four-phonon scattering and with one isotope of each element, but is held at 0.76 W/(m K).", "By the fitted force constants, the lowest optical mode at Γ is 84 cm⁻¹, moving the atoms mostly along c, with 60% of its kinetic energy on As and 38% on O (29% on O3); and the lowest mode of the waves that double the cell, at the zone-boundary point q = (1, 0, 0), is 48 cm⁻¹, with 52% of its kinetic energy on As and 47% on O (31% on O3). A mode can be low because its atoms are heavy, so these shares needn't show which atom is held most loosely.", "At 600 K its phonons are strongly damped. Heat then also shifts their frequencies, which is left out, and can change the value by a third or more. The widths and the four-phonon share may be too high, and the conductivity too low, since the crystal has stiff bonds, with phonons up to 1006 cm⁻¹, and where such bonds swing, as in a molecular ion, this method can overstate four-phonon scattering.", "A separate calculation of its harmonic spectrum, by frozen waves, found no imaginary mode at its own wavevectors.", "The remaining notes are on the crystal's structure and ground state.", "The crystal lies 27 meV per atom above another structure of this formula, a measured one (COD 1529820) in space group R-3."]}, "run_times": {"this_property": ["Drawing of randomly displaced supercells: 3 s on 4 vCPUs (AMD EPYC).", "r²SCAN single point, 57 runs: from 11 s (80 atoms, 4 k-points) to 2.9 min (100 atoms, 6 k-points) on 4 vCPUs, summing to 29 min.", "r²SCAN single point, 3 runs (100 atoms, 2×2×2 k-mesh): 3 s each on one H100 GPU, summing to 9 s.", "r²SCAN single point, 14 runs: from 6 s (60 atoms, 2×2×2 k-mesh) to 21 s (100 atoms, 2×2×2 k-mesh) on 16 vCPUs, summing to 2.3 min.", "r²SCAN DFPT permittivity and Born charges with their ground state (20 atoms, 40 k-points, further k-points of its own for the field's response): 50 s on 4 vCPUs (Intel Xeon 6975P-C).", "phono3py and FourPhonon, phonon Boltzmann transport with three-phonon scattering and randomly sampled four-phonon processes, after a fit of force constants to given forces (20 atoms, 350 three-phonon q-points): 5.5 min on 16 vCPUs (AMD EPYC).", "Together these used 4.1 vCPU-hours and 9 s of an H100."]}}